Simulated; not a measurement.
{"formula": "YMgInTe3", "space_group": "Cmcm", "property": "relaxed structure and formation energy", "method": {"name": "r²SCAN+rVV10", "program": "our DFT code", "known_error": "On compounds with a large volume per atom in our tests, it missed measured formation enthalpies by 0.06 eV per atom and volumes by 1.7% on average. Its competing phases and elements may have used any of our builds. Put on one zero, their energies agreed within 0.13 meV per atom in nine of ten, but about one magnetic run in fifty ended in another state."}, "notes": ["A learned potential took the relaxation's first steps, and DFT finished it. No distortion of lower symmetry was looked for, except any that an order of spins or orbitals brings, so the crystal may be unstable against one.", "The values with spin–orbit coupling rest on a further run, with no atom moved. All the others leave it out. In our tests on six compounds, our DFT code and VASP differed by 0.01 eV per atom on average in the coupling's effect on the formation energy.", "The hull is built from a list of measured and predicted phases of these elements, in the same method. Most of those were relaxed by a learned potential and then loosely by DFT, which in a few left the potential's cell as it was.", "In our tests the cohesive energies of 22 transition metals missed by 0.4 eV per atom on average, and a compound carries its elements' errors in proportion.", "A label such as Te1 counts that element's sites, in the structure's order.", "Our list of phases has no other structure of this formula, so none was compared.", "The gap in r²SCAN+rVV10 is typically 20 to 30% too narrow, by our tests."], "caution": "Some of these results are doubtful; see the notes after them.", "values": {"formation_energy_eV_per_atom": -1.054, "energy_above_hull_meV_per_atom": 65, "cohesive_energy_eV_per_atom": 3.77, "band_gap_eV": 1.33, "gap_is_direct": false, "least_direct_gap_eV": 1.54, "density_g_per_cm3": 5.24, "volume_Å3_per_atom": 32.28, "magnetic_order": "none", "formation_energy_with_spin_orbit_eV_per_atom": -1.043, "band_gap_with_spin_orbit_eV": 1.24, "least_direct_gap_with_spin_orbit_eV": 1.46, "dimensions_of_bonding": 3, "is_polar": false, "nearest_neighbours_Å": {"Mg–Te": 2.74, "Y–Te": 3.1, "In–Te": 3.45}, "neighbours": {"Y": "6 Te (4 at 3.10 and 2 at 3.14 Å) [YTe₆ octahedron, angles 87 to 93°]", "Mg": "4 Te (2 at 2.74 and 2 at 2.80 Å) [MgTe₄ tetrahedron, angles 105 to 113°]", "In": "8 Te (2 at 3.45, 4 at 3.57 and 2 at 3.95 Å) and 2 Mg at 3.83 Å", "Te1": "2 Mg at 2.80 Å (105° apart), 2 Y at 3.14 Å and 2 In at 3.45 Å", "Te2": "1 Mg at 2.74 Å, 2 Y at 3.10 Å and 3 In (2 at 3.57 and 1 at 3.95 Å)"}, "shortest_distances_of_other_pairs_Å": {"Y–Mg": 3.71}, "lowest_mixture_of_other_formulas": [{"formula": "Y2Te3", "space_group": "Fddd", "share_of_atoms": 0.417, "formation_energy_eV_per_atom": -1.685, "structure_is_from": "the Materials Project"}, {"formula": "MgTe", "space_group": "P6_3mc", "share_of_atoms": 0.333, "formation_energy_eV_per_atom": -1.029, "structure_is_from": "the Materials Project"}, {"formula": "In4Te3", "space_group": "Pnnm", "share_of_atoms": 0.194, "formation_energy_eV_per_atom": -0.377, "structure_is_from": "the Materials Project"}, {"formula": "In", "share_of_atoms": 0.056}], "energy_above_that_mixture_meV_per_atom": 65}, "structure": {"cell": {"a": 4.444, "b": 14.933, "c": 11.675}, "sites": [["Y", "4a", 0, 0, 0], ["Mg", "4c", 0, 0.4628, 0.25], ["In", "4c", 0, 0.7542, 0.25], ["Te", "4c", 0, 0.0774, 0.25], ["Te", "8f", 0, 0.3616, 0.0539]], "relaxed_in": "r²SCAN+rVV10", "before_relaxation": {"source": "a calculated one from the Open Quantum Materials Database", "space_group": "Cmcm", "cell": {"a": 4.445, "b": 15.24, "c": 11.708}, "sites": [["Y", "4a", 0, 0, 0], ["Mg", "4c", 0, 0.4629, 0.25], ["In", "4c", 0, 0.7556, 0.25], ["Te", "4c", 0, 0.0772, 0.25], ["Te", "8f", 0, 0.3622, 0.0531]]}}, "notes_on_the_results": {"notes": ["In a separate calculation of its elastic constants at 0 K, a strain lowered the structure's energy, so it came out mechanically unstable. These values are for it undistorted.", "Through its 6 Te, Y shares edges with 2 Y, 4 Mg and 6 In, and corners with 2 Y (Y–Te–Y 137°) and 4 In. Through its 4 Te, Mg shares edges with 4 Y and 3 In, and corners with 2 Mg (Mg–Te–Mg 105°) and 4 In. Through its 8 Te, In shares faces with 2 In, edges with 6 Y, 3 Mg and 4 In, and corners with 4 Y and 4 Mg.", "The formation energy is relative to hcp Y (ferromagnetic in r²SCAN+rVV10, unlike the real metal; the moments lower that metal by about 40 meV per Y atom), hcp Mg, fcc In and trigonal Te.", "No moments survive from a start with parallel spins.", "The band gap is indirect, from a point near k = (0, 0.52, 0) to the zone-boundary point k = (0.5, 0.5, 0). The least direct gap lies at a point near k = (0, 0.67, 0). Here k is in the reciprocal axes of the conventional cell."]}, "run_times": {"relaxation_and_ground_state": ["The learned potential PET-MAD, first guess at the structure, which DFT may not use (12 atoms): 11 s on 4 vCPUs (AMD EPYC).", "Our DFT code, r²SCAN+rVV10 single point, 2 runs (12 atoms, 24 k-points): 10 s and 18 s (spin-polarised) on 4 vCPUs (AMD EPYC).", "Our DFT code, r²SCAN+rVV10 relaxation (12 atoms, 24 k-points, 7 steps): 27 s on 4 vCPUs (AMD EPYC).", "Our DFT code, r²SCAN+rVV10 relaxation (12 atoms, 120 k-points, 3 steps): 13 s on 16 vCPUs (AMD EPYC).", "Our DFT code, r²SCAN+rVV10 single point with band energies (12 atoms, 24 k-points, bands at 50 k-points): 14 s on 16 vCPUs (AMD EPYC).", "Our DFT code, r²SCAN+rVV10 single point with band energies, 2 runs (12 atoms, 24 k-points): 18 s (bands at 7 k-points) and 20 s (bands at 16 k-points) on 4 vCPUs (AMD EPYC).", "Our DFT code, r²SCAN+rVV10+SOC single point with band energies (12 atoms, 24 k-points, bands at 10 k-points): 16 s on 16 vCPUs (AMD EPYC).", "Together these used 18 vCPU-minutes."]}}